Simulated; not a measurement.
{"formula": "Ag2InBS4", "space_group": "I-4", "property": "self-trapping of a carrier as a small polaron", "of": {"carrier": "hole"}, "method": {"name": "r²SCAN supercell at one k-point, searched from several distortions in PBEsol, with the carrier's self-interaction avoided by taking its energy from an orbital of the distorted, neutral cell and its forces from a run with a twentieth of it", "program": "VASP 6.6.1, with our DFT code for the permittivities", "known_error": "In 34 cases in oxides and halides, of which only three were free holes, it agreed with measurement on whether a carrier traps itself."}, "notes": ["A starting distortion around a single atom was calculated for S and Ag, and for no other element.", "Only a few of the crystal's bonds and sites were distorted, so a trap elsewhere isn't ruled out.", "The remaining notes are on the crystal's structure and ground state.", "r²SCAN puts Cu's and Ag's filled d levels too high, so such a compound's gap is typically 0.6 to 1.1 eV too narrow, and can close."], "structure": {"cell": {"a": 5.657, "c": 10.108}, "sites": [["Ag", "2a", 0, 0, 0], ["Ag", "2c", 0, 0.5, 0.25], ["In", "2b", 0, 0, 0.5], ["B", "2d", 0, 0.5, 0.75], ["S", "8g", 0.1993, 0.2954, 0.6437]], "relaxed_in": "r²SCAN", "starting_structure": "a calculated one, made by putting other elements into a structure from the Materials Project or the Crystallography Open Database and relaxing it with the learned potential PET-OMat"}, "values": {"trapping_energy_eV": 0.0}, "ground_state": {"method": "r²SCAN", "program": "our DFT code", "energy_above_hull_meV_per_atom": 23, "magnetic_order": "none"}, "notes_on_the_results": {"notes": ["The supercell has 48 atoms, and its images lie 10.3 Å apart. In that cell, at one mean-value k-point, away from Γ, VASP relaxed five starting distortions with PBEsol, in which none bound the hole, and then the likeliest of them with r²SCAN. In r²SCAN, at that k-point, the undistorted cell's highest filled orbital is 56% on S and 42% on Ag, counting only what lies within spheres about the atoms.", "No self-trapped hole was found. From the likeliest starting structure it spread too far to count as localised in both functionals, even when the forces that it exerts on the atoms were artificially increased. So the trapping energy is given as 0. A large polaron, wider than the cell, isn't ruled out."]}, "run_times": {"this_property": ["Our DFT code, r²SCAN single point (8 atoms, 4×4×4 k-mesh): 4 s on 4 vCPUs (AMD EPYC 9R45).", "Our DFT code, r²SCAN DFPT Γ-point phonons, permittivity and Born charges with their ground state (8 atoms, 5×5×5 k-mesh, further k-points of its own for the field's response): 37 s on 16 vCPUs (AMD EPYC).", "pydefect, finite-size charge corrections: 5 s on 4 vCPUs (AMD EPYC)."]}}